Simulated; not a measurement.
{"formula": "SrLaIn2", "space_group": "P2_1/m", "property": "electric field gradients and quadrupole couplings", "method": {"name": "r²SCAN", "program": "dft", "known_error": "In our tests on 74 crystals, 83 quadrupole couplings of various elements lay typically 10% from the measured ones, and within 25% four times in five, though small ones can be far off."}, "notes": ["The gradients are for atoms at rest. Vzz is the tensor's principal value of largest size. A coupling is the size of eQVzz/h, for the isotope's tabulated quadrupole moment Q (Stone, IAEA, INDC(NDS)-0833, 2021). A site's number counts its element's sites in the structure's order.", "Spin–orbit coupling is left out, which can move the gradients at and beside In. In our tests it moved some heavy elements' by next to nothing, and Bi's in Bi₂Se₃ by over half."], "caution": "Some of these results are doubtful; see the notes after them.", "values": {"sites": {"Sr": {"Vzz_1e21_V_per_m2": 0.97, "asymmetry": 0.75, "isotope": "87Sr", "quadrupole_coupling_size_MHz": 7.15, "highest_NQR_line_MHz": 1.13}, "La": {"Vzz_1e21_V_per_m2": 6.92, "asymmetry": 0.3, "isotope": "139La", "quadrupole_coupling_size_MHz": 34.5, "highest_NQR_line_MHz": 7.32}, "In1": {"Vzz_1e21_V_per_m2": -5.62, "asymmetry": 0.19, "Vzz_axis": "at 57° to its shortest bond (to In)", "isotope": "115In", "quadrupole_coupling_size_MHz": 105, "highest_NQR_line_MHz": 17.4}, "In2": {"Vzz_1e21_V_per_m2": -4.88, "asymmetry": 0.44, "Vzz_axis": "at 60° to its shortest bond (to In)", "isotope": "115In", "quadrupole_coupling_size_MHz": 91.1, "highest_NQR_line_MHz": 14.9}}}, "structure": {"cell": {"a": 6.626, "b": 4.746, "c": 9.447, "beta": 110.75}, "sites": [["Sr", "2e", 0.2216, 0.25, 0.4326], ["La", "2e", 0.2187, 0.25, 0.9268], ["In", "2e", 0.6548, 0.25, 0.8046], ["In", "2e", 0.6404, 0.25, 0.2664]], "relaxed_in": "r²SCAN", "starting_structure": "a guess, made by putting other elements into another crystal's structure, and relaxing or resizing it with learned potentials"}, "ground_state": {"method": "r²SCAN", "program": "dft", "energy_above_hull_meV_per_atom": 7, "magnetic_order": "none"}, "notes_on_the_results": {"notes": ["By Löwdin's projections, In1's p orbital along the axis of Vzz holds 0.88 electrons, and the two across it 0.77 each on average; In2's p orbital along the axis of Vzz holds 0.90 electrons, and the two across it 0.76 each on average. These counts move charge from anions to cations, so they compare only between sites with like neighbours, and to about 0.03 electron. In our tests an imbalance of under 0.2 electron followed the gradient poorly.", "At Sr and La, a coarser mesh of k-points may change the gradient by up to a quarter, or by 0.04 × 10²¹ V/m² where it is small.", "The remaining notes are on the crystal's structure and ground state.", "Learned potentials relaxed some other structures of this formula and put them higher, and DFT didn't calculate them, so one may still be lower."]}, "run_times": {"this_property": ["r²SCAN single point with electric field gradients, 2 runs (8 atoms): 22 s (672 k-points) and 40 s (1,500 k-points) on 16 vCPUs (AMD EPYC).", "r²SCAN single point (8 atoms, 324 k-points): 20 s on 16 vCPUs (Intel Xeon).", "Together these used 22 vCPU-minutes."]}}